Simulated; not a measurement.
{"formula": "Sr4Ni", "space_group": "Cmce", "property": "orbital make-up of the electronic states", "method": {"name": "r²SCAN+rVV10, with Löwdin's projections of the states", "program": "our DFT code", "known_error": "In our tests on 61 crystals, our DFT code and VASP agreed within 0.05 eV on a centre and 1 point on a share nine times in ten, but another choice of orbitals often changes a share by 10 to 60% of itself, and typically moves a centre by 0.1 eV, or by 0.3 for an early metal's d and 0.7 for a metal's p."}, "notes": ["Our DFT code projects the states on free atoms' orbitals, made orthogonal by Löwdin's method, and our own script averages over energy, so counts and shares are approximate.", "A shell's centre is the mean energy of the middle 80% of its filled states, over all its element's atoms, and its marks are the means around their 10% and 90% points. Its count includes its share of the bonds, so a formally empty shell has one too.", "Energies are from the Fermi level, and states are counted down to −12 eV. A shell may have gaps between its marks, so its centre is a mean and needn't be a level. Weight in a distant band can pull a mark far out, and the centre too.", "Densities of states are of both spins, and are converged to about 5%, except beside narrow peaks and in dips. Those at the Fermi level are averaged over about 0.1 eV, so beside a steep edge they take in its tail.", "The rest of the states lies in shells that aren't named, such as most elements' outer s, or in no orbital, as between the atoms. Most metals' empty p shells aren't projected on, so their neighbours' counts and shares take in part of that weight.", "The empty d shell of Sr is projected on for the shares, and not for the counts.", "The d shell of Sr is wide enough to take in part of the neighbours' states, so its weight at the Fermi level can be too high."], "values": {"filled_shells": {"Ni 3d": {"electrons_per_atom": 9.2, "centre_eV": -1.45, "lower_mark_eV": -1.6, "upper_mark_eV": -1.3}}, "states_at_the_fermi_level_per_eV_per_atom": 0.66, "mean_states_per_eV_per_atom_in_ranges_from_the_fermi_level": {"−1.5 to 0 eV": 1.5, "−0.3 to 0 eV": 0.47, "0 to 0.3 eV": 0.81, "0 to 1.5 eV": 1.26}, "shares_at_the_fermi_level_percent": {"Sr 4d": 68, "Ni 3d": 3, "the rest": 29}, "states_at_the_fermi_level_per_eV_per_atom_of_its_element": {"Sr 4d": 0.56, "Ni 3d": 0.098}}, "structure": {"cell": {"a": 8.428, "b": 14.849, "c": 7.015}, "sites": [["Sr", "8e", 0.25, 0.0772, 0.25], ["Sr", "8f", 0, 0.1642, 0.7745], ["Ni", "4a", 0, 0, 0]], "relaxed_in": "r²SCAN+rVV10", "starting_structure": "a calculated one from the Alexandria database"}, "ground_state": {"method": "r²SCAN+rVV10", "program": "our DFT code", "energy_above_hull_meV_per_atom": 52, "magnetic_order": "none"}, "notes_on_the_results": {"notes": ["Within 1.5 eV of the Fermi level the density of states, per eV and atom and averaged over about 0.1 eV, is highest (7.24) at −1.45 eV. It stays above half of that from −1.58 to −1.32 eV, which reaches beyond those 1.5 eV. Within 1.5 eV of the Fermi level it is lowest (0.43) at −0.20 eV."]}, "run_times": {"this_property": ["Our DFT code, r²SCAN+rVV10 single point with density of states, 2 runs (10 atoms, 5×5×5 k-mesh, 810-point k-mesh for the density of states): 35 to 38 s each on 16 vCPUs (AMD EPYC).", "Of these, the runs added for the analysis of the shells (methods run: r²SCAN+rVV10) used 9.3 vCPU-minutes.", "Of these, the runs added for the analysis of the Fermi level (methods run: r²SCAN+rVV10) used 10 vCPU-minutes.", "A calculation may also rest on runs that weren't added for it."]}}